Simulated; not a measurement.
{"formula": "RaFeBr4", "space_group": "I4_122", "property": "band gap", "method": {"name": "HSE06, without phonons or spin–orbit coupling, but for the values that name the coupling", "program": "dft", "known_error": "In our tests on 44 magnetic insulators of 3d metals, HSE06 missed the measured gap, mostly an edge of absorption, by 0.7 eV on average, and was usually too wide."}, "notes": ["HSE06's band edges were sought on its k-mesh, at points where the ground state's bands lie at or near their edges, and where its own levels pointed to a narrower gap. So a place that symmetry doesn't fix is usually taken from those bands, and is only rough.", "Excitations within a partly filled d shell can absorb light far below this gap.", "That is with the moments along c, and is only an estimate, since a magnet's band edges may be other states in the two methods.", "Coordinates of k are in the reciprocal axes of the conventional cell.", "The remaining notes are on the crystal's structure and ground state.", "Nearly all the compounds of Ra from which the hull is built are copies of like elements' compounds, so a missing competing phase is likelier than usual.", "r²SCAN+U+rVV10 can choose the wrong magnetic order, or give one to a crystal that really has none.", "With a U, an order of the d orbitals can distort a crystal far more than it really does."], "structure": {"cell": {"a": 10.365, "c": 8.754}, "sites": [["Ra", "4a", 0, 0, 0], ["Fe", "4b", 0, 0, 0.5], ["Br", "16g", 0.006, 0.1841, 0.3244]], "relaxed_in": "r²SCAN+U+rVV10 (U = 2.5 eV on Fe)", "starting_structure": "a guess, made by putting other elements into a known structure and scaling its cell"}, "values": {"band_gap_eV": 3.54, "gap_type": "indirect", "valence_top_at": "near k = (0.48, 0.48, 0.45)", "conduction_bottom_at": "Γ", "least_direct_gap_eV": 3.61, "least_direct_gap_at": "near k = (0.48, 0.48, 0.45)", "band_gap_with_spin_orbit_eV": 3.52, "sizes_of_the_largest_moments_within_atomic_spheres_μB": {"Fe": 3.55}}, "ground_state": {"method": "r²SCAN+U+rVV10", "program": "dft", "energy_above_hull_meV_per_atom": 91, "band_gap_eV": 2.88, "band_gap_with_spin_orbit_eV": 2.86, "magnetic_order": "antiferromagnetic"}, "notes_on_the_results": {"notes": ["The gap with spin–orbit coupling is HSE06's, less the 0.02 eV that the coupling takes from the gap in r²SCAN+U+rVV10 on this structure.", "The remaining notes are on the crystal's structure and ground state.", "The crystal's relaxation began in space group I4_1/amd with 12 atoms in the primitive cell, and didn't keep that symmetry."]}, "run_times": {"this_property": ["HSE06 single point with band energies (12 atoms, 3×3×3 k-mesh, bands at 4 k-points, spin-polarised): 93 s on 32 vCPUs (Intel Xeon)."]}}